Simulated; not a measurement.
{"material": "amorphous Sb₃₅Se₆₅", "nominal_atomic_percent": {"Sb": 35.0, "Se": 65.0}, "how_its_cells_were_made": "A learned potential (a NEP) made 4 melts of about 100 atoms. Molecular dynamics on the forces of r²SCAN+rVV10, by our DFT code at Γ and a low cutoff, cooled them from 1200 to 300 K at 14 K/ps, under 0.3 GPa. The same functional and build, without spin, then relaxed each glass's atoms and volume at 0 K. The load was chosen to bring six trial glasses near their measured densities when a learned potential cooled them. So fast a quench leaves more disorder than a real glass has, and keeps some of its melt's bonds. The composition may really crystallise or unmix.", "cells": 4, "density": {"method": "The volume that r²SCAN+rVV10 gave in our DFT code, after its own quench.", "known_error": "It wasn't checked against measurements of glasses with Sb or Te.", "g_per_cm3": 5.03}, "thermal_conductivity": {"method": "Calculated by the harmonic theory of Allen and Feldman, in r²SCAN+rVV10 without spin, by our plane-wave PAW DFT code. That relaxed each cell's atoms again at its volume, to 0.003 eV/Å, and found its force constants by perturbation theory, at 300 eV and Γ. They were interpolated to 4×4×4 wavevectors, with the long-ranged forces of the Born charges. A mode's diffusivity sums its couplings to the others by the heat flux, and we gave that sum's delta function a Gaussian's standard deviation of 0.31 to 0.34 meV, which is four spacings of the lower half of the modes. The modes have Bose–Einstein statistics, and the structure is frozen at every temperature. Anharmonicity, the long free paths of sound waves, any electrons' heat and a film's interfaces are left out.", "known_error": "It usually reads low, and it failed its check on changes. For about 35 chalcogenide glasses and films at room temperature, it gave a median of about 0.75 of the measured value, and 0.6 to 1.15 for eight in ten. Most bulk selenides read about 0.7, as did Ge₂Sb₂Te₅, the best-measured film, while one laboratory's films and two Te-rich glasses mostly read high. It followed the changes among bulk Ge–Ga–Se glasses, but among like tellurides it did worse than assuming none. Other temperatures are unchecked, and many such glasses soften or crystallise below 600 K. Those checks were on cells that learned potentials had cooled, and none has tested cells that DFT cooled.", "numerical_tests": "In tests on about ten chalcogenide cells, another k-point moved the value at 300 K by up to 4%, and the recommended 500 eV by about 1% at most. Leaving out the Born charges' forces lowered it by 2 to 6%. VASP's force constants, with our own sum, gave 7% more in one cell. Twice the atoms moved GeSe₂'s by −1 ± 3%.", "cautions": ["Some of these results are doubtful; see the notes after them."], "at_300_k_w_per_m_k": 0.16, "its_standard_error_over_the_cells": 0.004, "by_cell_at_300_k_w_per_m_k": {"1": 0.161, "2": 0.16, "3": 0.17, "4": 0.149}, "thermal_diffusivity_at_300_k_mm2_per_s": 0.124, "by_temperature_w_per_m_k": {"100 K": 0.143, "150 K": 0.153, "200 K": 0.157, "250 K": 0.159, "300 K": 0.16, "400 K": 0.161, "500 K": 0.162, "600 K": 0.162}, "notes_on_the_results": {"cautions": ["In cell 3, some interpolated modes away from Γ are imaginary, and are left out."]}}, "thermodynamics": {"method": "Our harmonic sums over the same r²SCAN+rVV10 modes of our DFT code, at constant volume.", "known_error": "They weren't checked against measurements. They leave out anharmonicity, expansion, the glass transition and the configurational entropy.", "heat_capacity_j_per_g_k": {"100 K": 0.203, "150 K": 0.232, "200 K": 0.246, "250 K": 0.252, "300 K": 0.256, "400 K": 0.26, "500 K": 0.262, "600 K": 0.263}, "vibrational_entropy_at_300_k_j_per_k_and_mole_of_atoms": 45.2, "zero_point_energy_mev_per_atom": 22.1}, "vibrations": {"method": "Our sums over the same harmonic r²SCAN+rVV10 modes and Allen–Feldman diffusivities of our DFT code, with the cells pooled. A participation ratio is 1 where all atoms share a mode's energy equally.", "known_error": "They weren't checked against measurements. In four cells of various glasses, VASP's wavenumbers agreed within about 5 cm⁻¹ (root mean square). So small a cell describes the lowest band poorly, and overstates a localised mode's participation ratio.", "columns": ["per cent of the modes", "their mean diffusivity in mm²/s", "per cent of the conductivity at 300 K", "their mean participation ratio at Γ", "per cent of the infrared intensity at Γ, by the Born charges of every cell"], "by_wavenumber_per_cm": {"0 to 20": [3.2, 0.445, 11.9, 0.44, 0.5], "20 to 40": [10.7, 0.262, 23.4, 0.48, 2.4], "40 to 60": [12.5, 0.188, 19.5, 0.49, 4.4], "60 to 80": [12.9, 0.136, 14.5, 0.45, 5.9], "80 to 100": [10.9, 0.1, 8.9, 0.39, 7.6], "100 to 120": [9.0, 0.07, 5.2, 0.27, 9.0], "120 to 140": [2.4, 0.042, 0.8, 0.11, 4.5], "140 to 160": [2.8, 0.045, 1.0, 0.09, 10.6], "160 to 180": [6.2, 0.075, 3.7, 0.19, 23.2], "180 to 200": [10.0, 0.073, 5.7, 0.28, 17.8], "200 to 220": [10.7, 0.054, 4.4, 0.25, 9.8], "220 to 240": [5.4, 0.026, 1.0, 0.13, 3.6], "240 to 260": [1.8, 0.001, 0.0, 0.03, 0.6], "260 to 280": [1.4, 0.002, 0.0, 0.03, 0.3], "280 to 300": [0.1, 0.0, 0.0, 0.02, 0.0]}}, "dielectric_response": {"method": "Perturbation theory in r²SCAN+rVV10 by our DFT code, on one shifted k-point, with the ions' part from the harmonic modes at Γ. One soft mode can dominate that part in a cell, so these are medians over every cell.", "known_error": "These weren't checked against measurements, and defect levels in a quenched cell's gap can inflate them. In 99 chalcogenide cells the electronic constant was a median 6% above that of a method in VASP, and the static one 9%. In cells 2 and 4, the program warned that the k-points may be too few for this response.", "electronic_dielectric_constant": 9.89, "static_dielectric_constant": 23.0, "mean_born_charges_e": {"Sb": 3.05, "Se": -1.65}}, "run_times": ["r²SCAN+rVV10 dynamics in our DFT code, for one of a quench's four stages, 16 runs (97 to 102 atoms): 2,012 to 8,867 s each on 16 vCPUs (AMD EPYC, Intel Xeon).", "r²SCAN+rVV10 relaxation in our DFT code, 4 runs (97 to 102 atoms): 119 to 340 s each on 8 vCPUs (Intel Xeon).", "r²SCAN+rVV10 relaxation, perturbation theory with a field and Allen–Feldman sums in our DFT code, 4 runs (97 to 102 atoms): 733 to 5,531 s each on 16 vCPUs (AMD EPYC, Intel Xeon)."]}